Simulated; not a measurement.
{"formula": "Ba2SrSbN", "space_group": "P4/mmm", "property": "electric field gradients and quadrupole couplings", "method": {"name": "r²SCAN+rVV10", "program": "dft", "known_error": "In our tests on 74 crystals, 83 quadrupole couplings of various elements lay typically 10% from the measured ones, and within 25% four times in five, though small ones can be far off."}, "notes": ["The gradients are for atoms at rest. Vzz is the tensor's principal value of largest size. A coupling is the size of eQVzz/h, for the isotope's tabulated quadrupole moment Q (Stone, IAEA, INDC(NDS)-0833, 2021).", "Spin–orbit coupling is left out, which can move the gradients at and beside Sb. In our tests it moved some heavy elements' by next to nothing, and Bi's in Bi₂Se₃ by over half."], "caution": "Some of these results are doubtful; see the notes after them.", "values": {"sites": {"Ba": {"Vzz_1e21_V_per_m2": -30.7, "asymmetry": 0.02, "isotope": "137Ba", "quadrupole_coupling_size_MHz": 175, "highest_NQR_line_MHz": 87.5}, "Sr": {"Vzz_1e21_V_per_m2": -21.7, "asymmetry": 0.0, "isotope": "87Sr", "quadrupole_coupling_size_MHz": 160, "highest_NQR_line_MHz": 26.7}, "Sb": {"Vzz_1e21_V_per_m2": -8.16, "asymmetry": 0.0, "Vzz_axis": "along c", "isotope": "121Sb", "quadrupole_coupling_size_MHz": 107, "highest_NQR_line_MHz": 32.1}, "N": {"Vzz_1e21_V_per_m2": 1.57, "asymmetry": 0.0, "isotope": "14N", "quadrupole_coupling_size_MHz": 0.774, "highest_NQR_line_MHz": 0.581}}}, "structure": {"cell": {"a": 5.467, "c": 5.22}, "sites": [["Ba", "2e", 0, 0.5, 0.5], ["Sr", "1a", 0, 0, 0], ["Sb", "1c", 0.5, 0.5, 0], ["N", "1b", 0, 0, 0.5]], "relaxed_in": "r²SCAN+rVV10", "starting_structure": "a calculated one from the Alexandria database"}, "ground_state": {"method": "r²SCAN+rVV10", "program": "dft", "energy_above_hull_meV_per_atom": 64, "magnetic_order": "none"}, "notes_on_the_results": {"notes": ["By Löwdin's projections, Sb's p orbital along the axis of Vzz holds 1.33 electrons, and the two across it 1.30 each on average. These counts move charge from anions to cations, so they compare only between sites with like neighbours, and to about 0.03 electron. In our tests an imbalance of under 0.2 electron followed the gradient poorly.", "At Ba, Sr and N, a coarser mesh of k-points may change the gradient by up to a quarter, or by 0.04 × 10²¹ V/m² where it is small.", "The remaining notes are on the crystal's structure and ground state.", "The ground state's bands, in r²SCAN+rVV10, touch or overlap only slightly, and that functional can close a real gap."]}, "run_times": {"this_property": ["r²SCAN+rVV10 single point with electric field gradients (5 atoms, 2,592 k-points): 12 s on 16 vCPUs (Intel Xeon).", "r²SCAN+rVV10 single point with electric field gradients (5 atoms, 1,152 k-points): 25 s on 4 vCPUs (Intel Xeon).", "r²SCAN+rVV10 single point (5 atoms, 588 k-points): 17 s on 4 vCPUs (Intel Xeon).", "Together these used 6.0 vCPU-minutes."]}}